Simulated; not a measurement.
{"material": "Na(110) on ZrO₂(210) (polar orthorhombic hafnia structure)", "family": "metal films on oxides and halides", "design": {"metal": "Na(110)", "substrate": "o-ZrO2(210)"}, "interface": "Na(110) on ZrO₂(210) (polar orthorhombic hafnia structure)", "metal_structure": "bcc", "model": "A clean film on a clean face, at 0 K. It is strained to a common cell with at least six of its atoms to a layer, and never to a smaller one or a multiple of that, even where the two lattices match, so it usually meets the face at many different sites. The work of adhesion is the work to part them, or twice the metal's surface energy if that is less. The contact angle follows from it by the Young–Dupré equation.", "method": "r²SCAN+rVV10 with PAW at 450 eV, in the DFT code. The learned potential PET-MAD searched for the face's reconstruction and the film's placing, and DFT relaxed the lowest that it found, with the ceramic's lower half held and the film's outer layers rigid. There is no dipole correction. Each material's crystal and surface energy, and an insulator's band edges, were calculated once beforehand, and aren't among this design's timed runs.", "check_against_measurements": {"summary": "The work of adhesion was compared with published wetting, mostly read at second hand (Harding 1970, Ogino 1973, Li 1992, Gladkikh 2015, and others). Nearly all is of liquid drops, whose works were divided by 0.78, the median ratio of the liquids' measured tensions to the calculated surface energies. On 46 pairs, changes were 0.73 J/m² off, against 0.84 for predicting none, but changes of substrate alone were no better than predicting none, and Fe, Co and Ni on silica came out about 1 J/m² too low. So the least change is supported only for a change of metal. A single contact angle, fitted to all pairs, does better, at 0.60. Pairs that reacted in the laboratory were left out, though some are allowed here, such as Ti on MgO. The angle was not scored, and the height and the barrier are unchecked. Three pairs that were found later, on Y₂O₃ and BaTiO₃, were missed by 0.4 to 0.6 J/m², and leave those figures nearly as they are. Only 16 of the listed crystals were compared, so the rest are unchecked, as are films of Sb, Bi and compounds.", "properties": {"work of adhesion": {"bar": "missed, with an error in a change of 0.73 J/m² where at most 0.45 was allowed, and 73% of signs right where 80% were needed", "least_change_taken_as_resolved": "0.8 J/m²"}}, "failed": {"a work of adhesion's change between two substrates": "an error in a change of 0.68 J/m², against a bar of 0.45 and 0.60 for predicting no change"}}, "warnings": ["A barrier below about 1 eV may be no barrier at all, since r²SCAN's Fermi level stops near its own conduction edge, which lies up to 0.8 eV below HSE06's."], "caution": "Some of these results are doubtful; see the notes after them.", "work_of_adhesion_J_per_m2": 0.53, "work_to_part_J_per_m2": 0.9, "work_to_part_before_sides_relax_J_per_m2": 1.29, "work_to_part_by_PET_MAD_J_per_m2": 0.94, "contact_angle_degrees": 0, "metal_surface_energy_J_per_m2": 0.26, "ceramic_surface_energy_mean_of_both_faces_J_per_m2": 1.75, "first_layer_above_highest_ceramic_atom_angstrom": 1.56, "first_layer_to_nearest_ceramic_atom": {"Na–O": {"least_angstrom": 2.24, "mean_angstrom": 2.48}, "Na–Zr": {"least_angstrom": 3.44, "mean_angstrom": 3.53}}, "in_the_top_angstrom_of_a_cell_of_the_bare_face": "4 O and 2 Zr", "area_angstrom2": 116.1, "film_principal_strains": [0.0436, -0.0137], "angle_as_laid_between_film_shortest_in_plane_bond_and_face_shortest_repeat_degrees": 20.5, "k_mesh": [3, 2, 1], "electron_barrier_with_HSE06_edges_eV": 0.78, "ceramic_HSE06_gap_on_its_mesh_eV": 5.52, "barrier_range_over_the_middle_atoms_eV": 0.7, "barrier_definition": "The bulk's HSE06 conduction edge, lined up on the electrostatic potential at the slab's middle atoms, less the slab's r²SCAN+rVV10 Fermi level. The range is the span of those atoms' line-ups. That span is between single sites of a thin, relaxed slab, and isn't the mean's error. In 173 test designs the innermost atoms alone moved the mean by at most about 0.25 eV.", "bulk_HSE06_and_r2SCAN_edges_seconds_on_16_CPUs": 137, "crystals": ["ZrO₂ is indexed in Pca21, with a = 5.271 Å, b = 5.061 Å, c = 5.084 Å, as DFT relaxed it. It started from the Materials Project's entry mp-556605, which PET-MAD relaxed first."], "structure_relaxed_by_PET_MAD": {"cell_angstrom": [[0.0, 10.169, 0.0], [-11.413, 0.0, 0.0], [0.0, 0.0, 30.652]], "elements": ["O", "O", "Zr", "Zr", "Zr", "Zr", "O", "O", "O", "O", "O", "O", "O", "O", "O", "O", "O", "O", "Zr", "Zr", "Zr", "Zr", "O", "O", "O", "O", "Zr", "Zr", "Zr", "Zr", "O", "O", "O", "O", "O", "O", "O", "O", "O", "O", "O", "O", "Zr", "Zr", "Zr", "Zr", "O", "O", "O", "O", "Zr", "Zr", "Zr", "Zr", "O", "O", "O", "O", "O", "O", "O", "O", "O", "O", "O", "O", "Zr", "Zr", "Zr", "Zr", "O", "O", "O", "O", "Zr", "Zr", "Zr", "Zr", "O", "O", "O", "O", "O", "O", "O", "O", "O", "O", "O", "O", "Zr", "Zr", "Zr", "Zr", "O", "O", "Na", "Na", "Na", "Na", "Na", "Na", "Na", "Na", "Na", "Na", "Na", "Na", "Na", "Na", "Na", "Na", "Na", "Na", "Na", "Na", "Na", "Na", "Na", "Na", "Na", "Na", "Na", "Na", "Na", "Na", "Na", "Na", "Na", "Na", "Na", "Na"], "positions_angstrom": [[-1.14, 0.905, 5.537], [-1.14, 5.989, 5.537], [-11.19, 2.089, 6.309], [-11.19, 7.173, 6.309], [-5.427, 0.148, 6.143], [-5.427, 5.232, 6.143], [-6.975, 1.186, 5.5], [-6.975, 6.27, 5.5], [-3.834, 1.357, 6.306], [-3.834, 6.442, 6.306], [-3.708, 3.948, 6.546], [-3.708, 9.032, 6.546], [-9.582, 0.937, 6.485], [-9.582, 6.022, 6.485], [-9.53, 3.463, 6.622], [-9.53, 8.547, 6.622], [-6.193, 3.498, 6.89], [-6.193, 8.583, 6.89], [-7.883, 2.297, 6.917], [-7.883, 7.381, 6.917], [-2.206, 0.11, 7.046], [-2.206, 5.194, 7.046], [-0.918, 3.475, 7.254], [-0.918, 8.559, 7.254], [-5.745, 0.954, 7.963], [-5.745, 6.038, 7.963], [-4.341, 2.63, 7.973], [-4.341, 7.714, 7.973], [-9.827, 10.003, 8.22], [-9.827, 4.919, 8.22], [-0.275, 0.998, 8.043], [-0.275, 6.083, 8.043], [-8.247, 1.211, 8.626], [-8.247, 6.296, 8.626], [-8.144, 3.771, 8.846], [-8.144, 8.855, 8.846], [-2.832, 1.285, 8.72], [-2.832, 6.37, 8.72], [-2.765, 3.809, 9.026], [-2.765, 8.893, 9.026], [-10.61, 3.28, 9.332], [-10.61, 8.365, 9.332], [-1.084, 2.549, 9.271], [-1.084, 7.633, 9.271], [-6.64, 0.007, 9.559], [-6.64, 5.091, 9.559], [-5.507, 3.253, 9.575], [-5.507, 8.337, 9.575], [-10.107, 0.769, 10.341], [-10.1, 5.846, 10.343], [-8.903, 2.496, 10.32], [-8.903, 7.582, 10.323], [-2.999, 0.06, 10.576], [-2.996, 5.151, 10.567], [-4.909, 0.758, 10.606], [-4.91, 5.843, 10.602], [-1.376, 1.32, 10.948], [-1.363, 6.4, 10.937], [-1.264, 3.872, 11.186], [-1.26, 8.958, 11.177], [-7.397, 1.189, 11.097], [-7.394, 6.275, 11.1], [-7.273, 3.711, 11.267], [-7.273, 8.799, 11.268], [-3.805, 3.588, 11.866], [-3.801, 8.676, 11.865], [-5.634, 2.426, 11.634], [-5.624, 7.526, 11.626], [-11.167, 0.084, 11.94], [-11.168, 5.167, 11.939], [-9.761, 3.494, 11.983], [-9.767, 8.582, 11.975], [-3.245, 1.035, 12.729], [-3.246, 6.12, 12.682], [-1.942, 2.686, 12.797], [-1.945, 7.778, 12.788], [-7.651, 9.928, 12.905], [-7.655, 4.846, 12.894], [-9.356, 0.923, 13.079], [-9.357, 6.006, 13.073], [-6.092, 0.999, 13.346], [-6.083, 6.073, 13.344], [-5.927, 3.552, 13.412], [-5.924, 8.637, 13.406], [-0.453, 1.395, 13.409], [-0.46, 6.476, 13.401], [-0.276, 3.878, 13.626], [-0.283, 8.965, 13.616], [-8.498, 3.706, 14.434], [-8.492, 8.764, 14.42], [-10.118, 2.642, 13.83], [-10.127, 7.722, 13.823], [-4.382, 9.88, 13.719], [-4.37, 4.787, 13.651], [-2.893, 3.587, 14.376], [-2.898, 8.638, 14.375], [-3.456, 12.761, 16.331], [-1.223, 10.171, 15.248], [-3.388, 17.588, 16.264], [-6.724, 12.585, 15.2], [-5.558, 10.021, 17.194], [-6.706, 17.587, 15.154], [-1.141, 15.268, 15.282], [-9.213, 9.927, 16.316], [-9.083, 15.212, 16.28], [-2.471, 15.142, 19.128], [-1.038, 11.618, 19.065], [-0.101, 8.121, 18.702], [-6.08, 15.322, 18.559], [-4.944, 12.112, 19.528], [-3.728, 8.438, 19.577], [-10.278, 15.123, 19.393], [-8.58, 11.981, 19.07], [-7.771, 8.198, 19.234], [-3.952, 13.669, 22.175], [-2.684, 10.28, 22.175], [-1.415, 17.059, 22.175], [-7.756, 13.669, 22.175], [-6.488, 10.28, 22.175], [-5.22, 17.059, 22.175], [-0.147, 13.669, 22.175], [-10.292, 10.28, 22.175], [-9.024, 17.059, 22.175], [-2.684, 15.364, 25.152], [-1.415, 11.974, 25.152], [-0.147, 8.585, 25.152], [-6.488, 15.364, 25.152], [-5.22, 11.974, 25.152], [-3.952, 8.585, 25.152], [-10.292, 15.364, 25.152], [-9.024, 11.974, 25.152], [-7.756, 8.585, 25.152]]}, "structure_relaxed_by_DFT": {"cell_angstrom": [[0.0, 10.169, 0.0], [-11.413, 0.0, 0.0], [0.0, 0.0, 30.652]], "elements": ["O", "O", "Zr", "Zr", "Zr", "Zr", "O", "O", "O", "O", "O", "O", "O", "O", "O", "O", "O", "O", "Zr", "Zr", "Zr", "Zr", "O", "O", "O", "O", "Zr", "Zr", "Zr", "Zr", "O", "O", "O", "O", "O", "O", "O", "O", "O", "O", "O", "O", "Zr", "Zr", "Zr", "Zr", "O", "O", "O", "O", "Zr", "Zr", "Zr", "Zr", "O", "O", "O", "O", "O", "O", "O", "O", "O", "O", "O", "O", "Zr", "Zr", "Zr", "Zr", "O", "O", "O", "O", "Zr", "Zr", "Zr", "Zr", "O", "O", "O", "O", "O", "O", "O", "O", "O", "O", "O", "O", "Zr", "Zr", "Zr", "Zr", "O", "O", "Na", "Na", "Na", "Na", "Na", "Na", "Na", "Na", "Na", "Na", "Na", "Na", "Na", "Na", "Na", "Na", "Na", "Na", "Na", "Na", "Na", "Na", "Na", "Na", "Na", "Na", "Na", "Na", "Na", "Na", "Na", "Na", "Na", "Na", "Na", "Na"], "positions_angstrom": [[-1.14, 0.905, 5.537], [-1.14, 5.989, 5.537], [-11.19, 2.089, 6.309], [-11.19, 7.173, 6.309], [-5.427, 0.148, 6.143], [-5.427, 5.232, 6.143], [-6.975, 1.186, 5.5], [-6.975, 6.27, 5.5], [-3.834, 1.357, 6.306], [-3.834, 6.442, 6.306], [-3.708, 3.948, 6.546], [-3.708, 9.032, 6.546], [-9.582, 0.937, 6.485], [-9.582, 6.022, 6.485], [-9.53, 3.463, 6.622], [-9.53, 8.547, 6.622], [-6.193, 3.498, 6.89], [-6.193, 8.583, 6.89], [-7.883, 2.297, 6.917], [-7.883, 7.381, 6.917], [-2.206, 0.11, 7.046], [-2.206, 5.194, 7.046], [-0.918, 3.475, 7.254], [-0.918, 8.559, 7.254], [-5.745, 0.954, 7.963], [-5.745, 6.038, 7.963], [-4.341, 2.63, 7.973], [-4.341, 7.714, 7.973], [-9.827, 10.003, 8.22], [-9.827, 4.919, 8.22], [-0.275, 0.998, 8.043], [-0.275, 6.083, 8.043], [-8.247, 1.211, 8.626], [-8.247, 6.296, 8.626], [-8.144, 3.771, 8.846], [-8.144, 8.855, 8.846], [-2.832, 1.285, 8.72], [-2.832, 6.37, 8.72], [-2.765, 3.809, 9.026], [-2.765, 8.893, 9.026], [-10.61, 3.28, 9.332], [-10.61, 8.365, 9.332], [-1.084, 2.549, 9.271], [-1.084, 7.633, 9.271], [-6.64, 0.007, 9.559], [-6.64, 5.091, 9.559], [-5.507, 3.253, 9.575], [-5.507, 8.337, 9.575], [-10.105, 0.762, 10.295], [-10.104, 5.844, 10.3], [-8.907, 2.493, 10.357], [-8.908, 7.58, 10.361], [-3.006, 0.046, 10.614], [-3.006, 5.131, 10.613], [-4.906, 0.759, 10.568], [-4.908, 5.839, 10.564], [-1.362, 1.307, 10.913], [-1.362, 6.387, 10.91], [-1.252, 3.863, 11.17], [-1.247, 8.949, 11.155], [-7.39, 1.2, 11.064], [-7.39, 6.283, 11.069], [-7.244, 3.724, 11.271], [-7.244, 8.808, 11.269], [-3.793, 3.548, 11.83], [-3.783, 8.618, 11.797], [-5.617, 2.429, 11.659], [-5.608, 7.518, 11.652], [-11.154, 0.072, 11.937], [-11.153, 5.154, 11.941], [-9.734, 3.511, 11.968], [-9.74, 8.601, 11.963], [-3.236, 0.988, 12.679], [-3.25, 6.076, 12.662], [-1.946, 2.679, 12.798], [-1.952, 7.767, 12.781], [-7.659, 9.918, 12.915], [-7.66, 4.844, 12.909], [-9.358, 0.951, 12.998], [-9.363, 6.038, 13.006], [-6.068, 1.015, 13.278], [-6.067, 6.097, 13.289], [-5.913, 3.567, 13.427], [-5.904, 8.65, 13.416], [-0.452, 1.376, 13.391], [-0.462, 6.456, 13.384], [-0.261, 3.873, 13.603], [-0.283, 8.961, 13.584], [-8.507, 3.716, 14.392], [-8.501, 8.769, 14.374], [-10.135, 2.607, 13.87], [-10.157, 7.695, 13.872], [-4.399, 9.907, 13.765], [-4.387, 4.814, 13.743], [-2.882, 3.55, 14.35], [-2.9, 8.614, 14.335], [-3.381, 12.91, 16.408], [-1.232, 10.116, 15.275], [-3.34, 17.657, 16.279], [-6.722, 12.59, 15.217], [-5.421, 10.13, 17.205], [-6.709, 17.622, 15.192], [-1.136, 15.206, 15.305], [-9.078, 9.826, 16.349], [-9.006, 14.983, 16.371], [-2.294, 15.172, 19.146], [-0.834, 11.658, 18.819], [0.02, 7.928, 18.225], [-5.744, 15.392, 18.097], [-4.847, 12.187, 19.562], [-3.547, 8.498, 19.526], [-10.04, 15.13, 19.48], [-8.441, 11.984, 18.927], [-7.582, 8.151, 19.219], [-3.899, 13.703, 22.184], [-2.631, 10.313, 22.184], [-1.363, 17.092, 22.184], [-7.704, 13.703, 22.184], [-6.436, 10.313, 22.184], [-5.168, 17.092, 22.184], [-0.095, 13.703, 22.184], [-10.24, 10.313, 22.184], [-8.972, 17.092, 22.184], [-2.631, 15.397, 25.16], [-1.363, 12.008, 25.16], [-0.095, 8.618, 25.16], [-6.436, 15.397, 25.16], [-5.168, 12.008, 25.16], [-3.899, 8.618, 25.16], [-10.24, 15.397, 25.16], [-8.972, 12.008, 25.16], [-7.704, 8.618, 25.16]]}, "work_of_adhesion_is_capped": "The calculated work to part is larger than the metal's own work of cohesion, so the work of adhesion is the latter. The work to part is the interface's, and a margin of under about 0.1 J/m² doesn't settle which would break first.", "notes_on_the_results": {"warnings": ["The first layer's atoms have moved sideways against one another by 1.6 Å in rms, so that layer has turned or rearranged under the rest of the film, and the results are for that structure. In PET-MAD this placing takes 0.94 J/m² to part, against a median of 0.94 for all 16."]}, "run_times": ["search of a film's placings with PET-MAD (132 atoms): 133 s on 16 vCPUs (AMD EPYC).", "r²SCAN+rVV10 relaxation of a slab, 6 runs (36 to 132 atoms): 16 to 841 s each on 16 vCPUs (AMD EPYC, Intel Xeon).", "r²SCAN+rVV10 levels of a slab (132 atoms): 77 s on 16 vCPUs (AMD EPYC)."]}